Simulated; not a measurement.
{"material": "amorphous SiO₂/largely crystalline HfO₂ with an oxide layer of 75% Tb and 25% Ti", "family": "dipole layers between amorphous silica and largely crystalline hafnia", "design": {"dopant": "Ti", "codopant": "Tb", "share": 75}, "added_cations_1e14_per_cm2": {"Tb": 5.44, "Ti": 1.81}, "method": "Learned potentials made this structure. NEP89 quenched the two films, and PET-MAD relaxed them, and then, with every mass set to 25 u, melted the middle of the stack at 5000 K, held it at 3200 K for 4.5 ps, cooled it to 1400 K in 9 ps and then to 100 K, and relaxed it. r²SCAN in our DFT code at 500 eV (PAW, Γ point, dipole correction) then relaxed it for up to 12 steps, towards 0.12 eV/Å. Atoms tagged 0 stayed where the potentials put them, and those tagged 2 moved as one body. The undoped stacks' and crystalline oxides' values were calculated beforehand in our DFT code, with the same PAW files. A threshold shift is the vacuum step of a blank, which is the same stack with a layer of HfO₂, less this stack's. The learned potential is poor for open 4f shells, so it melted Y in place of Tb, and only the DFT relaxation tells the two apart. There Tb is trivalent, with its 4f electrons held in the core, so their levels are left out of the gap.", "check_against_measurements": "This method missed its check: for six elements, differences between mean shifts were 0.32 V off, where 0.25 was allowed and predicting no change gives 0.44. That supports a large change's direction, and not its size. The other quantities are unchecked. No measured shift was compared for Tb. Measured with Ti alone, in other stacks: about +0.25 V for 1 nm of its oxide (Maeng et al., Applied Physics Letters 96, 082905, 2010).", "limits": "There is no silicon channel, gate metal or fixed charge, and the layer was put at the interface by hand. The potentials have no explicit long-range electrostatics. PET-MAD's energies favour large dipoles more than r²SCAN's do, so it probably exaggerates differences between layers. The slab's free faces can set its gap. The melt's height is fixed by an assumed volume for each oxide, which the added thickness mostly repeats.", "note": "This is one small glass. Its step scatters from glass to glass by 0.6 to 1.2 V, depending on the layer, so only the mean of many is a prediction. A state's shares are as our DFT code divides it among the atoms, and another division would give other shares.", "caution": "Some of these results are doubtful; see the notes after them.", "zero_of_the_shifts": "The blank only adds HfO₂ to HfO₂, which should shift nothing, yet its vacuum step lies 0.26 ± 0.05 V from that of the stack with no layer, for an unknown cause. So the zero of these shifts is unsure by about that much, and those from the blank were mostly more negative than the measured ones. This layer's mean shift is negative from the blank and positive from the stack with no layer, so the calculation doesn't show which way it moves a threshold.", "threshold_shift_of_all_cells_V": {"mean": -0.257, "standard_error": 0.068, "cells": 128, "mean_from_the_stack_with_no_layer": 0.008}, "r2SCAN": {"vacuum_step_hafnia_less_silica_eV": 0.433, "slab_gap_eV": 2.565, "highest_filled_state_shares": {"O": 0.95, "Si": 0.0, "Hf": 0.05, "Tb": 0.0, "Ti": 0.0}, "lowest_empty_state_shares": {"O": 0.48, "Si": 0.5, "Hf": 0.0, "Tb": 0.01, "Ti": 0.0}, "threshold_shift_V": -1.46, "largest_force_left_eV_per_angstrom": 0.059, "dopants": {"Tb": {"effective_coordination_number": 5.07, "oxygen_bond_angstrom": 2.284, "share_of_its_oxygens_on_Si": 0.44, "share_of_its_oxygens_on_Hf": 0.56}, "Ti": {"effective_coordination_number": 4.51, "oxygen_bond_angstrom": 1.885, "share_of_its_oxygens_on_Si": 0.0, "share_of_its_oxygens_on_Hf": 0.9}}, "Si_O_Si_bridges": 42, "oxygens_on_one_Si": 11, "O_O_bonds": 0}, "structure_from_the_learned_potentials": {"cell_angstrom": [10.5, 10.5, 29.0], "elements": "O Si O Si O O O O O O Si O Si O O O O Si O Si O O O Si O O Si O O O O Si Si Si O O Si O Si O O O O O O O Si Si Si O Si O Si Si O Si O O O O Si O Si Si O O O O O O Si O O Hf O O O O O O O Hf O O Hf O O Hf Hf Hf Hf O O O O O Hf O O O O O Hf O Hf Hf Hf O Hf O Hf Hf O O O Hf O Hf Hf O O O O Hf O O O O O O Hf O O Hf O O Hf O O Hf Hf O O O Tb O Ti O O O O O Tb Tb O O Ti O O O O Tb Tb O Tb", "tags": "100011000101101101011011100110011111000111001110001001111000010000000100112112122211122211122211212112212121122112112112212212222112221121122211111111111111111111111", "positions_angstrom": [[1.126, 3.287, 10.18], [8.499, 0.38, 6.372], [6.005, 5.307, 7.964], [9.253, 5.872, 6.907], [4.464, 4.382, 12.615], [7.081, 3.494, 9.674], [2.183, 1.842, 8.153], [8.112, 10.235, 7.815], [0.698, 2.908, 6.232], [8.765, 6.766, 13.39], [9.8, 2.844, 7.079], [9.272, 2.98, 11.177], [0.964, 1.939, 9.278], [5.594, 0.103, 7.346], [4.644, 8.051, 13.626], [8.567, 0.334, 11.352], [1.512, 9.627, 7.821], [8.835, 6.005, 12.007], [10.091, 1.973, 8.416], [9.585, 7.5, 9.618], [4.595, 4.239, 9.925], [7.318, 10.379, 5.36], [6.14, 9.905, 9.879], [4.248, 5.223, 11.215], [8.199, 1.058, 13.942], [7.854, 5.862, 6.075], [1.434, 7.113, 6.058], [0.258, 9.645, 12.164], [2.885, 8.18, 9.765], [1.994, 0.681, 5.792], [9.397, 4.352, 7.446], [1.755, 9.376, 12.728], [9.987, 10.232, 10.881], [0.204, 3.713, 11.462], [1.193, 5.678, 14.588], [7.622, 4.849, 11.954], [5.011, 2.874, 6.157], [5.503, 6.865, 5.857], [4.252, 7.87, 5.865], [8.544, 6.952, 10.722], [2.702, 5.671, 10.87], [0.656, 0.704, 10.258], [9.069, 6.907, 8.17], [4.816, 9.271, 5.149], [9.638, 9.11, 9.735], [0.577, 7.009, 10.016], [7.699, 3.394, 11.178], [2.5, 8.381, 8.213], [2.096, 2.129, 6.548], [8.59, 2.023, 6.35], [2.006, 7.111, 10.736], [5.71, 4.23, 5.576], [5.738, 3.947, 8.84], [1.022, 4.053, 14.306], [6.903, 2.295, 12.049], [7.49, 0.77, 12.548], [1.054, 3.342, 12.793], [1.685, 7.072, 7.677], [0.053, 6.23, 5.939], [9.991, 10.393, 6.066], [1.025, 9.971, 6.291], [10.257, 5.25, 11.72], [6.66, 10.376, 8.527], [6.28, 5.552, 6.363], [3.852, 8.416, 7.331], [5.303, 1.534, 5.275], [3.381, 3.003, 6.123], [5.571, 2.79, 7.702], [1.128, 8.597, 5.463], [2.527, 3.537, 14.832], [5.718, 0.02, 5.722], [2.946, 6.941, 5.372], [1.065, 1.69, 18.538], [4.742, 3.87, 18.616], [6.449, 9.072, 22.032], [1.429, 4.422, 17.02], [7.982, 3.14, 17.104], [6.446, 3.825, 22.033], [1.164, 5.098, 20.148], [8.199, 3.499, 23.844], [8.199, 8.75, 23.844], [4.697, 4.939, 22.326], [8.129, 5.25, 20.179], [1.272, 10.343, 20.23], [2.922, 0.877, 19.34], [9.947, 9.073, 22.028], [1.205, 1.057, 23.791], [8.197, 10.188, 22.318], [2.66, 5.632, 16.08], [3.083, 6.478, 19.772], [10.076, 0.772, 19.645], [9.951, 1.098, 21.837], [4.699, 1.057, 23.791], [2.945, 3.826, 22.034], [7.618, 7.643, 16.231], [3.028, 3.035, 19.249], [4.699, 10.187, 22.319], [4.57, 0.048, 20.185], [1.196, 3.497, 23.851], [3.883, 0.304, 15.046], [4.596, 7.592, 19.984], [6.448, 6.349, 21.842], [2.947, 7.603, 23.423], [9.45, 2.707, 19.447], [2.947, 2.35, 23.418], [3.551, 8.788, 15.077], [9.948, 2.352, 23.419], [4.726, 5.048, 20.233], [1.177, 8.746, 17.776], [1.193, 8.75, 23.845], [1.198, 4.937, 22.326], [9.914, 6.431, 19.555], [7.12, 0.071, 17.422], [2.95, 1.103, 21.831], [4.721, 1.625, 17.919], [0.932, 3.653, 18.69], [4.694, 3.497, 23.847], [6.429, 6.694, 19.774], [8.279, 8.858, 17.906], [9.951, 3.822, 22.032], [8.191, 1.06, 23.788], [2.664, 10.031, 17.872], [1.204, 6.309, 23.795], [1.196, 10.189, 22.318], [9.99, 3.855, 14.842], [2.952, 6.353, 21.839], [2.946, 9.077, 22.036], [9.947, 6.349, 21.841], [8.2, 6.309, 23.797], [10.028, 9.998, 18.014], [5.431, 0.587, 16.381], [6.446, 1.099, 21.832], [4.699, 8.746, 23.844], [6.449, 7.601, 23.423], [9.918, 7.506, 17.491], [4.613, 6.273, 15.602], [9.948, 7.605, 23.42], [7.316, 5.071, 14.909], [6.213, 5.612, 18.027], [6.446, 2.352, 23.416], [8.2, 4.939, 22.324], [4.698, 6.306, 23.801], [8.27, 10.402, 20.065], [9.708, 4.967, 18.221], [4.798, 9.013, 11.67], [5.133, 6.576, 11.412], [8.174, 3.805, 18.702], [5.115, 8.93, 16.357], [5.676, 2.196, 15.151], [3.02, 10.3, 12.251], [1.342, 7.554, 19.351], [2.116, 7.861, 12.14], [7.887, 2.933, 14.99], [9.224, 6.061, 15.417], [8.364, 7.717, 19.633], [6.175, 10.354, 12.603], [5.956, 7.228, 16.806], [2.266, 7.611, 16.414], [6.479, 3.111, 19.328], [6.353, 8.165, 18.355], [3.512, 5.506, 18.013], [3.966, 2.161, 13.823], [5.787, 5.998, 13.62], [1.718, 9.227, 14.317], [6.396, 0.911, 19.515]]}, "structure_after_r2SCAN": {"cell_angstrom": [10.5, 10.5, 29.0], "elements": "O Si O Si O O O O O O Si O Si O O O O Si O Si O O O Si O O Si O O O O Si Si Si O O Si O Si O O O O O O O Si Si Si O Si O Si Si O Si O O O O Si O Si Si O O O O O O Si O O Hf O O O O O O O Hf O O Hf O O Hf Hf Hf Hf O O O O O Hf O O O O O Hf O Hf Hf Hf O Hf O Hf Hf O O O Hf O Hf Hf O O O O Hf O O O O O O Hf O O Hf O O Hf O O Hf Hf O O O Tb O Ti O O O O O Tb Tb O O Ti O O O O Tb Tb O Tb", "tags": "100011000101101101011011100110011111000111001110001001111000010000000100112112122211122211122211212112212121122112112112212212222112221121122211111111111111111111111", "positions_angstrom": [[1.123, 3.304, 10.108], [8.499, 0.38, 6.372], [6.005, 5.307, 7.964], [9.253, 5.872, 6.907], [4.611, 4.397, 12.546], [7.052, 3.402, 9.66], [2.183, 1.842, 8.153], [8.112, 10.235, 7.815], [0.698, 2.908, 6.232], [8.657, 6.541, 13.444], [9.8, 2.844, 7.079], [9.277, 2.9, 11.066], [0.965, 1.922, 9.273], [5.594, 0.103, 7.346], [4.588, 7.755, 13.654], [8.531, 0.177, 11.206], [1.512, 9.627, 7.821], [8.839, 5.892, 12.016], [10.091, 1.973, 8.416], [9.641, 7.42, 9.632], [4.575, 4.225, 9.88], [7.318, 10.379, 5.36], [6.111, 9.838, 9.845], [4.318, 5.216, 11.189], [8.27, 0.601, 13.791], [7.854, 5.862, 6.075], [1.434, 7.113, 6.058], [0.28, 9.658, 12.239], [2.859, 8.144, 9.764], [1.994, 0.681, 5.792], [9.397, 4.352, 7.446], [1.734, 9.24, 12.85], [10.042, 10.171, 10.899], [0.2, 3.614, 11.421], [1.267, 5.138, 14.597], [7.621, 4.76, 11.859], [5.011, 2.874, 6.157], [5.503, 6.865, 5.857], [4.252, 7.87, 5.865], [8.618, 6.907, 10.765], [2.755, 5.632, 10.878], [0.671, 0.689, 10.266], [9.069, 6.907, 8.17], [4.816, 9.271, 5.149], [9.819, 9.017, 9.749], [0.6, 6.806, 9.976], [7.708, 3.29, 11.145], [2.5, 8.381, 8.213], [2.096, 2.129, 6.548], [8.59, 2.023, 6.35], [2.005, 7.025, 10.712], [5.71, 4.23, 5.576], [5.738, 3.947, 8.84], [1.106, 3.529, 14.246], [6.999, 2.174, 12.064], [7.47, 0.58, 12.434], [1.019, 3.039, 12.668], [1.685, 7.072, 7.677], [0.053, 6.23, 5.939], [9.991, 10.393, 6.066], [1.025, 9.971, 6.291], [10.267, 5.131, 11.793], [6.66, 10.376, 8.527], [6.28, 5.552, 6.363], [3.852, 8.416, 7.331], [5.303, 1.534, 5.275], [3.381, 3.003, 6.123], [5.571, 2.79, 7.702], [1.128, 8.597, 5.463], [2.628, 2.97, 14.633], [5.718, 0.02, 5.722], [2.946, 6.941, 5.372], [1.182, 0.865, 18.504], [4.888, 3.074, 18.525], [6.572, 8.164, 21.964], [1.63, 3.646, 16.92], [8.054, 2.371, 17.054], [6.57, 2.917, 21.966], [1.294, 4.199, 20.082], [8.323, 2.591, 23.776], [8.322, 7.842, 23.777], [4.82, 4.032, 22.259], [8.255, 4.396, 20.119], [1.416, 9.426, 20.092], [3.067, 0.05, 19.206], [10.071, 8.165, 21.961], [1.329, 0.149, 23.724], [8.321, 9.28, 22.251], [2.82, 4.947, 16.01], [3.21, 5.613, 19.722], [10.208, -0.051, 19.611], [10.074, 0.191, 21.77], [4.823, 0.149, 23.723], [3.068, 2.918, 21.966], [7.672, 6.974, 16.234], [3.157, 2.22, 19.112], [4.822, 9.279, 22.252], [4.674, -0.795, 20.097], [1.319, 2.589, 23.784], [3.968, -0.258, 15.172], [4.704, 6.732, 19.955], [6.571, 5.441, 21.774], [3.071, 6.695, 23.356], [9.529, 1.843, 19.387], [3.071, 1.442, 23.351], [3.522, 8.268, 15.248], [10.072, 1.445, 23.352], [4.817, 4.174, 20.166], [1.257, 7.974, 17.853], [1.317, 7.842, 23.778], [1.321, 4.03, 22.259], [10.048, 5.561, 19.539], [7.302, -0.674, 17.39], [3.074, 0.195, 21.764], [4.884, 0.835, 17.889], [1.096, 2.837, 18.564], [4.817, 2.589, 23.78], [6.566, 5.902, 19.738], [8.401, 8.111, 17.931], [10.074, 2.914, 21.965], [8.314, 0.152, 23.721], [2.79, 9.236, 17.692], [1.327, 5.402, 23.728], [1.32, 9.281, 22.251], [10.098, 3.293, 14.826], [3.076, 5.445, 21.772], [3.07, 8.169, 21.969], [10.071, 5.441, 21.774], [8.323, 5.401, 23.73], [10.146, 9.226, 17.967], [5.667, -0.076, 16.334], [6.57, 0.192, 21.765], [4.822, 7.839, 23.777], [6.572, 6.693, 23.356], [10.033, 6.753, 17.401], [4.742, 5.697, 15.553], [10.072, 6.697, 23.353], [7.449, 4.55, 14.814], [6.322, 4.9, 17.984], [6.569, 1.444, 23.349], [8.323, 4.031, 22.256], [4.822, 5.398, 23.734], [8.408, 9.498, 19.973], [9.869, 4.134, 18.171], [4.743, 8.774, 11.712], [5.207, 6.573, 11.266], [8.312, 2.985, 18.67], [5.248, 8.301, 16.33], [5.837, 1.541, 15.13], [3.013, 10.195, 12.441], [1.442, 6.665, 19.338], [2.062, 7.799, 12.1], [7.98, 2.43, 14.947], [9.358, 5.541, 15.384], [8.505, 6.846, 19.582], [6.014, 10.358, 12.524], [6.025, 6.58, 16.842], [2.333, 6.9, 16.411], [6.603, 2.319, 19.271], [6.455, 7.475, 18.406], [3.68, 4.738, 17.913], [4.1, 1.372, 13.787], [5.989, 5.748, 13.627], [1.74, 8.893, 14.402], [6.529, 0.099, 19.478]]}, "notes_on_the_results": {"known_limit": "Where our DFT code holds a lanthanide's 4f shell in the core, it uses pslibrary's PAW files with an added f projector. That projector was set by agreement with VASP, so a repeat in VASP isn't wholly independent. "}, "run_times": ["melt and quench of 2 cells with the learned potential PET-MAD, 64 runs (165 atoms): 2,053 to 5,616 s each on 4 vCPUs (AMD EPYC, Intel Xeon).", "r²SCAN relaxation in our DFT code, 128 runs (165 atoms): 130 to 933 s each on 16 vCPUs (AMD EPYC, Intel Xeon).", "HSE06 single point in our DFT code, 4 runs (165 atoms): 661 to 766 s each on 16 vCPUs (AMD EPYC)."]}